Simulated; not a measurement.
{"formula": "ScV4Ru5", "space_group": "P4/mmm", "property": "plasma frequency and Fermi velocity", "method": {"name": "r²SCAN", "program": "The DFT code and BoltzTraP2 26.3.1", "known_error": "In our tests on 28 metals, its plasma frequencies missed the measured ones by 13% in the median and were mostly too high, most of all in the magnets Fe and FeSn, at 1.7 and 2.6 times the measured."}, "notes": ["The sums over the Fermi surface are at 300 K, without spin–orbit coupling. The plasma frequency is Drude's, unscreened. All electrons are taken to have one mean free path λ, which isn't calculated. Correlations that make electrons heavier are left out.", "These are the figures of the magnetic order that is given, and can change much with that order.", "The remaining notes are on the crystal's structure and ground state.", "r²SCAN can give a metal moments that are too large, or that the real one lacks, and can choose the wrong order."], "caution": "Some of these results are doubtful; see the notes after them.", "values": {"plasma_frequency_eV": 3.39, "rms_fermi_velocity_1e5_m_per_s": 2.53, "resistivity_times_mean_free_path_1e-16_ohm_m2": 12.5, "lowest_plasma_frequency_eV": 1.61, "highest_plasma_frequency_eV": 3.99, "resistivity_times_mean_free_path_along_best_axis_1e-16_ohm_m2": 9.01, "resistivity_times_mean_free_path_along_worst_axis_1e-16_ohm_m2": 56.5}, "structure": {"cell": {"a": 3.021, "c": 15.287}, "sites": [["Sc", "1a", 0, 0, 0], ["V", "2g", 0, 0, 0.2058], ["V", "2g", 0, 0, 0.4022], ["Ru", "1d", 0.5, 0.5, 0.5], ["Ru", "2h", 0.5, 0.5, 0.1148], ["Ru", "2h", 0.5, 0.5, 0.3082]], "relaxed_in": "r²SCAN", "starting_structure": "a calculated one from the Alexandria database"}, "ground_state": {"method": "r²SCAN", "program": "dft", "energy_above_hull_meV_per_atom": 21, "magnetic_order": "antiferromagnetic", "kind_of_order_is_decided_in_this_method": false}, "notes_on_the_results": {"notes": ["The plasma frequency is 3.99 eV in the ab plane and 1.61 along c, with a root mean square of 3.39. On their own k-mesh, these sums have 0.96 states per eV and atom at the Fermi level.", "The resistivity times λ is 9.01 × 10⁻¹⁶ Ω m² in the ab plane and 56.5 along c, with a harmonic mean of 12.5.", "A check of the slopes at some points suggests that the interpolation makes the plasma frequency about 3% too low.", "The remaining notes are on the crystal's structure and ground state.", "The magnetic order is undecided, since the lowest states are too close to rank with confidence."]}, "run_times": {"this_property": ["r²SCAN single point with band energies, 66 runs (20 atoms, 338 k-points, spin-polarised): from 40 s (bands at 108 k-points) to 2.7 min (bands at 291 k-points) on 16 vCPUs (AMD EPYC), summing to 1.8 h.", "BoltzTraP2, band interpolation and Boltzmann transport, 5 runs (20 atoms, 44 bands): from 8 s (42 irreducible k-points) to 34 s (1,328 irreducible k-points) on 4 vCPUs (AMD EPYC), summing to 70 s.", "BoltzTraP2, band interpolation and Boltzmann transport, 2 runs (20 atoms, 44 bands): 86 s (3,379 irreducible k-points) and 12 min (9,315 irreducible k-points) on 32 vCPUs (AMD EPYC).", "Together these used 36 vCPU-hours."]}}